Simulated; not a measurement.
{"formula": "MgIrSn4", "space_group": "I4/mcm", "property": "electric field gradients and quadrupole couplings", "method": {"name": "r²SCAN", "program": "dft", "known_error": "In our tests on 74 crystals, 83 quadrupole couplings of various elements lay typically 10% from the measured ones, and within 25% four times in five, though small ones can be far off."}, "notes": ["Spin–orbit coupling is left out, which can move the gradients at and beside Ir and Sn. In our tests it moved some heavy elements' by next to nothing, and Bi's in Bi₂Se₃ by over half.", "The remaining notes are on the crystal's structure and ground state.", "r²SCAN puts grey tin, the reference for Sn, about 0.1 eV per atom too far below white tin, the metal (against the real difference in Mehl et al., arXiv:2010.07168). So a metal's formation energy can be about 0.1 eV too high for each Sn atom, as our fit to measured intermetallics also finds, with a wide scatter. That changes its energy above the hull only where elemental Sn is a competing phase."], "caution": "Some of these results are doubtful; see the notes after them.", "structure": {"cell": {"a": 6.77, "c": 11.707}, "sites": [["Mg", "4c", 0, 0, 0], ["Ir", "4a", 0, 0, 0.25], ["Sn", "16l", 0.1552, 0.6552, 0.14]], "relaxed_in": "r²SCAN", "starting_structure": "a calculated one, made by putting other elements into a structure from the Materials Project or the Crystallography Open Database and relaxing it with the learned potential PET-OMat"}, "values": {"sites": null}, "ground_state": {"method": "r²SCAN", "program": "dft", "energy_above_hull_meV_per_atom": 88, "magnetic_order": "none"}, "notes_on_the_results": {"notes": ["The gradients are for atoms at rest. Vzz is the tensor's principal value of largest size, in 10²¹ V/m², and η its asymmetry. C_Q is the size of eQVzz/h, for ¹⁹¹Ir, which has spin 3/2 and Q = +816 mb (Stone, IAEA, INDC(NDS)-0833, 2021). None is given as a value, since a gradient at Ir didn't settle.", "The gradient at Ir didn't settle, since its Vzz of about −1.71 changes by 0.55 on a coarser mesh of k-points.", "Vzz at other sites: Mg −1.99, Sn −5.46 (with η = 0.93, so of unsure sign).", "At another element's site that isn't called unsure, a coarser mesh of k-points may change the gradient by up to a quarter, or by 0.04 × 10²¹ V/m² where it is small."]}, "run_times": {"this_property": ["r²SCAN single point with electric field gradients (12 atoms, 800 k-points, 800 eV cutoff): 27 s on 16 vCPUs (AMD EPYC).", "r²SCAN single point with electric field gradients (12 atoms, 432 k-points, 800 eV cutoff): 3.6 min on 4 vCPUs (Intel Xeon).", "Together these used 21 vCPU-minutes."]}}